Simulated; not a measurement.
{"material": "amorphous SiO₂/largely crystalline HfO₂ with an oxide layer of 75% Ba and 25% V", "family": "dipole layers between amorphous silica and largely crystalline hafnia", "design": {"dopant": "V", "codopant": "Ba", "share": 75}, "added_cations_1e14_per_cm2": {"Ba": 5.44, "V": 1.81}, "method": "Learned potentials made this structure. NEP89 quenched the two films, and PET-MAD relaxed them, and then, with every mass set to 25 u, melted the middle of the stack at 5000 K, held it at 3200 K for 4.5 ps, cooled it to 1400 K in 9 ps and then to 100 K, and relaxed it. r²SCAN at 500 eV (PAW, Γ point, dipole correction) then relaxed it for up to 12 steps, towards 0.12 eV/Å. Atoms tagged 0 stayed where the potentials put them, and those tagged 2 moved as one body. The undoped stacks' and crystalline oxides' values were calculated beforehand in the DFT code, with the same PAW files. A threshold shift is the vacuum step of a blank, which is the same stack with a layer of HfO₂, less this stack's.", "check_against_measurements": "This method missed its check: for six elements, differences between mean shifts were 0.32 V off, where 0.25 was allowed and predicting no change gives 0.44. That supports a large change's direction, and not its size. The other quantities are unchecked. No measured shift was compared for Ba. No measured shift was compared for V.", "limits": "There is no silicon channel, gate metal or fixed charge, and the layer was put at the interface by hand. The potentials have no explicit long-range electrostatics. PET-MAD's energies favour large dipoles more than r²SCAN's do, so it probably exaggerates differences between layers. The slab's free faces can set its gap. The melt's height is fixed by an assumed volume for each oxide, which the added thickness mostly repeats.", "note": "This is one small glass. Its step scatters from glass to glass by 0.6 to 1.2 V, depending on the layer, so only the mean of many is a prediction. A state's shares are as the DFT code divides it among the atoms, and another division would give other shares.", "zero_of_the_shifts": "The blank only adds HfO₂ to HfO₂, which should shift nothing, yet its vacuum step lies 0.26 ± 0.05 V from that of the stack with no layer, for an unknown cause. So the zero of these shifts is unsure by about that much, and those from the blank were mostly more negative than the measured ones.", "threshold_shift_of_all_cells_V": {"mean": -1.229, "standard_error": 0.091, "cells": 128, "mean_from_the_stack_with_no_layer": -0.965}, "r2SCAN": {"vacuum_step_hafnia_less_silica_eV": 0.648, "slab_gap_eV": 2.653, "highest_filled_state_shares": {"O": 0.96, "Si": 0.0, "Hf": 0.04, "Ba": 0.0, "V": 0.0}, "lowest_empty_state_shares": {"O": 0.28, "Si": 0.0, "Hf": 0.02, "Ba": 0.01, "V": 0.69}, "threshold_shift_V": -2.308, "largest_force_left_eV_per_angstrom": 0.099, "dopants": {"Ba": {"effective_coordination_number": 4.95, "oxygen_bond_angstrom": 2.663, "share_of_its_oxygens_on_Si": 0.29, "share_of_its_oxygens_on_Hf": 0.58}, "V": {"effective_coordination_number": 3.9, "oxygen_bond_angstrom": 1.712, "share_of_its_oxygens_on_Si": 0.0, "share_of_its_oxygens_on_Hf": 0.62}}, "Si_O_Si_bridges": 46, "oxygens_on_one_Si": 4, "O_O_bonds": 0}, "structure_from_the_learned_potentials": {"cell_angstrom": [10.5, 10.5, 30.0], "elements": "O O O O O O Si O O O O Si O Si O O O O O O Si Si O O O Si O O Si Si O O Si O O O Si Si O O O Si O Si O Si O O O O O Si Si Si O O Si Si O Si O Si O Si O O O Si O O O Si O Hf Hf O O Hf O Hf Hf O O Hf O O Hf O O O O O Hf Hf Hf O O O O O O Hf O Hf O O O Hf O Hf O Hf Hf Hf O O Hf O O O O O O Hf O O O O O O O O Hf O O O Hf Hf O O Hf Hf O O O Ba O Ba Ba O O V O V Ba O Ba O O O O Ba O", "tags": "0111001010010010101010111001010000101100101101000110011100100100110111011222112211222222211111112221222212221112211111212111122211211221212221111111111111111111111", "positions_angstrom": [[5.513, 0.102, 5.655], [9.494, 0.686, 9.844], [10.159, 6.766, 12.389], [6.174, 6.976, 10.511], [1.048, 9.253, 6.418], [4.401, 6.578, 8.543], [4.299, 3.662, 9.84], [0.268, 1.223, 5.614], [4.718, 2.573, 10.997], [9.171, 1.807, 7.6], [7.974, 6.078, 5.486], [1.864, 0.98, 11.982], [6.774, 4.021, 6.464], [9.333, 6.546, 8.227], [5.926, 8.484, 17.063], [2.059, 8.61, 8.732], [8.818, 8.876, 10.913], [5.366, 3.629, 8.546], [9.285, 6.326, 9.79], [2.837, 3.448, 9.105], [5.112, 7.672, 9.51], [8.251, 4.642, 6.264], [4.071, 5.032, 10.731], [7.027, 4.91, 12.103], [3.752, 3.931, 13.074], [6.03, 10.327, 8.669], [4.247, 4.987, 6.501], [6.811, 0.106, 10.093], [10.263, 1.562, 8.752], [2.431, 8.818, 10.269], [8.074, 7.434, 7.673], [4.642, 2.486, 6.247], [9.298, 1.867, 5.98], [9.106, 3.44, 5.542], [8.437, 0.664, 12.123], [2.879, 0.58, 6.154], [4.406, 2.454, 12.667], [1.063, 6.347, 11.625], [4.71, 0.629, 8.128], [7.489, 8.835, 5.559], [0.558, 0.598, 12.852], [4.408, 0.924, 6.538], [1.465, 7.737, 10.952], [9.502, 0.278, 13.326], [7.22, 0.104, 7.615], [3.784, 5.363, 12.327], [5.75, 8.758, 8.432], [9.016, 5.047, 7.653], [2.831, 7.26, 6.598], [0.508, 4.9, 15.213], [2.153, 10.285, 10.903], [1.318, 0.357, 6.534], [1.547, 7.996, 7.325], [1.494, 3.528, 10.086], [2.334, 6.061, 12.634], [1.067, 4.972, 10.715], [7.268, 7.373, 6.239], [4.265, 6.544, 6.921], [7.44, 6.375, 16.053], [5.257, 3.793, 6.933], [1.049, 0.831, 8.071], [6.457, 6.389, 12.041], [5.643, 7.14, 6.279], [7.098, 10.354, 6.003], [3.208, 1.301, 12.852], [4.012, 8.456, 10.433], [0.276, 7.023, 7.607], [8.336, 10.415, 10.696], [4.974, 6.376, 12.816], [0.168, 3.047, 9.268], [8.124, 0.929, 5.342], [9.021, 7.987, 12.281], [2.223, 2.041, 20.795], [0.456, 1.898, 24.228], [0.457, 7.153, 24.226], [5.709, 3.051, 24.649], [0.525, 2.219, 18.918], [5.756, 3.414, 18.959], [9.21, 8.303, 24.65], [9.207, 9.738, 23.122], [0.529, 0.849, 20.507], [9.263, 9.972, 20.975], [2.201, 8.301, 24.652], [7.456, 7.154, 24.231], [7.456, 0.649, 22.641], [3.956, 0.649, 22.639], [2.207, 4.487, 23.129], [5.707, 8.302, 24.658], [9.207, 5.86, 24.599], [5.722, 4.745, 20.98], [5.716, 1.984, 20.504], [2.215, 8.086, 17.043], [5.624, 8.788, 19.298], [2.18, 8.589, 18.967], [7.466, 0.905, 20.468], [0.321, 7.466, 18.909], [7.46, 3.375, 22.834], [3.956, 5.9, 22.644], [0.46, 5.892, 22.646], [8.879, 8.631, 17.001], [0.458, 3.366, 22.837], [3.956, 7.151, 24.23], [5.704, 0.611, 24.596], [2.205, 9.736, 23.121], [5.602, 3.435, 16.959], [0.456, 8.616, 22.828], [2.209, 5.858, 24.6], [5.708, 4.491, 23.125], [0.395, 9.985, 18.927], [3.912, 0.872, 20.456], [2.212, 7.239, 20.564], [5.706, 9.739, 23.126], [9.21, 4.489, 23.128], [7.417, 5.994, 20.553], [5.785, 7.3, 20.703], [9.166, 4.721, 20.988], [2.209, 3.508, 19.326], [5.654, 10.003, 20.96], [2.204, 3.048, 24.657], [2.191, 3.984, 17.206], [3.957, 3.374, 22.84], [2.258, 4.757, 20.986], [4.062, 7.453, 18.918], [4.01, 6.121, 20.536], [7.462, 4.661, 19.026], [9.205, 0.608, 24.594], [3.957, 8.622, 22.841], [0.456, 0.642, 22.643], [9.536, 3.514, 17.089], [9.231, 1.992, 20.715], [7.455, 5.901, 22.646], [7.612, 2.144, 18.774], [9.245, 8.69, 19.379], [9.207, 3.05, 24.654], [5.705, 5.86, 24.599], [4.036, 4.778, 19.024], [7.457, 1.905, 24.224], [0.448, 6.155, 20.522], [7.456, 8.623, 22.84], [2.205, 0.606, 24.593], [3.956, 1.901, 24.225], [9.231, 3.476, 19.275], [2.193, 9.998, 20.902], [7.475, 9.894, 19.076], [9.498, 9.088, 13.425], [4.012, 6.149, 16.765], [0.444, 4.74, 19.133], [8.194, 4.099, 10.117], [3.692, 1.862, 16.233], [7.56, 7.414, 12.705], [7.502, 7.31, 18.8], [7.424, 7.675, 17.073], [9.016, 1.019, 14.616], [0.655, 3.685, 16.358], [7.337, 3.574, 15.004], [5.529, 2.172, 13.732], [9.462, 0.828, 17.028], [9.128, 7.247, 20.778], [1.608, 2.403, 11.231], [3.952, 9.983, 18.932], [3.823, 2.219, 18.82], [0.264, 7.403, 15.653], [1.01, 2.192, 15.692]]}, "structure_after_r2SCAN": {"cell_angstrom": [10.5, 10.5, 30.0], "elements": "O O O O O O Si O O O O Si O Si O O O O O O Si Si O O O Si O O Si Si O O Si O O O Si Si O O O Si O Si O Si O O O O O Si Si Si O O Si Si O Si O Si O Si O O O Si O O O Si O Hf Hf O O Hf O Hf Hf O O Hf O O Hf O O O O O Hf Hf Hf O O O O O O Hf O Hf O O O Hf O Hf O Hf Hf Hf O O Hf O O O O O O Hf O O O O O O O O Hf O O O Hf Hf O O Hf Hf O O O Ba O Ba Ba O O V O V Ba O Ba O O O O Ba O", "tags": "0111001010010010101010111001010000101100101101000110011100100100110111011222112211222222211111112221222212221112211111212111122211211221212221111111111111111111111", "positions_angstrom": [[5.513, 0.102, 5.655], [9.471, 0.683, 9.815], [10.204, 6.67, 12.312], [6.205, 6.96, 10.47], [1.048, 9.253, 6.418], [4.401, 6.578, 8.543], [4.3, 3.635, 9.828], [0.268, 1.223, 5.614], [4.748, 2.518, 10.924], [9.171, 1.807, 7.6], [7.974, 6.078, 5.486], [1.933, 0.988, 11.92], [6.774, 4.021, 6.464], [9.333, 6.546, 8.227], [6.55, 7.798, 16.628], [2.059, 8.61, 8.732], [8.831, 8.823, 10.837], [5.366, 3.629, 8.546], [9.269, 6.306, 9.778], [2.837, 3.448, 9.105], [5.13, 7.667, 9.507], [8.251, 4.642, 6.264], [4.104, 4.999, 10.714], [7.028, 4.851, 11.977], [3.972, 3.872, 13.068], [6.03, 10.327, 8.669], [4.247, 4.987, 6.501], [6.811, 0.088, 10.085], [10.263, 1.562, 8.752], [2.472, 8.824, 10.264], [8.074, 7.434, 7.673], [4.642, 2.486, 6.247], [9.298, 1.867, 5.98], [9.106, 3.44, 5.542], [8.445, 0.589, 12.099], [2.879, 0.58, 6.154], [4.515, 2.367, 12.596], [1.146, 6.318, 11.624], [4.71, 0.629, 8.128], [7.489, 8.835, 5.559], [0.585, 0.56, 12.667], [4.408, 0.924, 6.538], [1.565, 7.743, 11.022], [9.595, 0.156, 13.21], [7.22, 0.104, 7.615], [3.869, 5.297, 12.318], [5.75, 8.758, 8.432], [9.016, 5.047, 7.653], [2.831, 7.26, 6.598], [1.054, 3.591, 14.515], [2.235, 10.322, 10.809], [1.318, 0.357, 6.534], [1.547, 7.996, 7.325], [1.505, 3.538, 10.075], [2.392, 5.935, 12.636], [1.128, 5.007, 10.63], [7.268, 7.373, 6.239], [4.265, 6.544, 6.921], [7.975, 5.612, 15.658], [5.257, 3.793, 6.933], [1.049, 0.831, 8.071], [6.504, 6.344, 11.988], [5.643, 7.14, 6.279], [7.098, 10.354, 6.003], [3.276, 1.268, 12.786], [4.047, 8.459, 10.423], [0.276, 7.023, 7.607], [8.342, 10.363, 10.669], [5.033, 6.351, 12.776], [0.174, 3.04, 9.269], [8.124, 0.929, 5.342], [9.082, 7.904, 12.203], [2.831, 1.224, 20.353], [1.072, 1.054, 23.783], [1.073, 6.309, 23.782], [6.325, 2.207, 24.205], [1.124, 1.396, 18.493], [6.354, 2.616, 18.609], [9.827, 7.459, 24.206], [9.824, 8.894, 22.678], [1.146, 0.022, 20.076], [9.88, 9.149, 20.546], [2.818, 7.457, 24.208], [8.072, 6.31, 23.787], [8.072, -0.195, 22.197], [4.572, -0.195, 22.195], [2.823, 3.643, 22.685], [6.323, 7.458, 24.214], [9.823, 5.016, 24.155], [6.331, 3.901, 20.499], [6.318, 1.152, 20.105], [2.831, 7.139, 16.674], [6.241, 7.96, 18.877], [2.825, 7.763, 18.549], [8.07, 0.084, 20.05], [0.914, 6.627, 18.496], [8.076, 2.531, 22.39], [4.573, 5.056, 22.2], [1.076, 5.048, 22.202], [9.539, 7.778, 16.588], [1.074, 2.522, 22.393], [4.572, 6.307, 23.786], [6.32, -0.233, 24.152], [2.822, 8.892, 22.676], [6.133, 2.73, 16.619], [1.073, 7.772, 22.383], [2.826, 5.015, 24.156], [6.324, 3.648, 22.681], [1.024, 9.136, 18.518], [4.514, 0.041, 20.029], [2.829, 6.409, 20.115], [6.322, 8.895, 22.682], [9.827, 3.645, 22.684], [8.035, 5.18, 20.116], [6.409, 6.467, 20.29], [9.803, 3.891, 20.536], [2.806, 2.678, 18.874], [6.264, 9.171, 20.513], [2.821, 2.204, 24.213], [2.716, 3.143, 16.678], [4.573, 2.53, 22.396], [2.836, 3.926, 20.537], [4.716, 6.625, 18.489], [4.617, 5.299, 20.099], [8.093, 3.87, 18.571], [9.822, -0.236, 24.15], [4.574, 7.778, 22.397], [1.072, -0.202, 22.198], [10.175, 2.707, 16.666], [9.838, 1.16, 20.266], [8.072, 5.057, 22.202], [8.189, 1.344, 18.359], [9.856, 7.872, 18.979], [9.823, 2.206, 24.21], [6.321, 5.016, 24.154], [4.584, 3.962, 18.588], [8.073, 1.061, 23.779], [1.061, 5.306, 20.101], [8.072, 7.779, 22.396], [2.822, -0.238, 24.149], [4.572, 1.057, 23.781], [9.844, 2.653, 18.836], [2.822, 9.173, 20.466], [8.109, 9.085, 18.646], [9.587, 9.006, 13.297], [4.709, 5.263, 16.323], [1.057, 3.955, 18.645], [8.169, 4.047, 10.05], [4.355, 0.942, 15.866], [7.621, 7.341, 12.641], [8.067, 6.512, 18.35], [8.015, 6.944, 16.644], [9.168, 0.86, 14.537], [1.246, 2.599, 15.834], [7.839, 3.031, 14.812], [5.692, 1.939, 13.535], [9.955, -0.072, 16.684], [9.726, 6.419, 20.347], [1.665, 2.433, 11.219], [4.558, 9.162, 18.479], [4.439, 1.404, 18.409], [0.835, 5.904, 15.971], [1.61, 1.003, 15.442]]}, "run_times": ["melt and quench of 2 cells with the learned potential PET-MAD, 64 runs (163 atoms): 2,195 to 5,053 s each on 4 vCPUs (AMD EPYC, Intel Xeon).", "r²SCAN relaxation, 128 runs (163 atoms): 127 to 901 s each on 16 vCPUs (AMD EPYC, Intel Xeon).", "HSE06 single point, 4 runs (163 atoms): 440 to 866 s each on 16 vCPUs (AMD EPYC, Intel Xeon)."]}